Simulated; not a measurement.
{"formula": "Nb3MoS6", "space_group": "P6_322", "property": "electric field gradients and quadrupole couplings", "method": {"name": "r²SCAN", "program": "dft", "known_error": "In our tests on 74 crystals, none a known magnet or with a U, 83 quadrupole couplings lay typically 10% from the measured ones, but small ones can be far off, and in four salts with nearly degenerate d orbitals Fe's Mössbauer splittings were mostly 1.6 to 3 times too large."}, "notes": ["The gradients are for atoms at rest. Vzz is the tensor's principal value of largest size. A coupling is the size of eQVzz/h, for the isotope's tabulated quadrupole moment Q (Stone, IAEA, INDC(NDS)-0833, 2021). A site's number counts its element's sites in the structure's order.", "The remaining notes are on the crystal's structure and ground state.", "r²SCAN can give a metal moments that are too large, or that the real one lacks, and can choose the wrong order."], "caution": "Some of these results are doubtful; see the notes after them.", "values": {"sites": {"Nb1": {"Vzz_1e21_V_per_m2": -3.76, "asymmetry": 0.01, "Vzz_axis": "along c", "isotope": "93Nb", "quadrupole_coupling_size_MHz": 29.1, "highest_NQR_line_MHz": 4.85}, "Nb2": {"Vzz_1e21_V_per_m2": -3.82, "asymmetry": 0.12, "Vzz_axis": "at 51° to its shortest bond (to S)", "isotope": "93Nb", "quadrupole_coupling_size_MHz": 29.5, "highest_NQR_line_MHz": 4.92}, "Mo": {"Vzz_1e21_V_per_m2": 9.82, "asymmetry": 0.1, "isotope": "95Mo", "quadrupole_coupling_size_MHz": 5.23, "highest_NQR_line_MHz": 1.56}, "S": {"Vzz_1e21_V_per_m2": 2.35, "asymmetry": 0.35, "isotope": "33S", "quadrupole_coupling_size_MHz": 3.94, "highest_NQR_line_MHz": 2.01}}}, "structure": {"cell": {"a": 5.798, "c": 12.294}, "sites": [["Nb", "2a", 0, 0, 0], ["Nb", "4f", "1/3", "2/3", 0.5029], ["Mo", "2c", "1/3", "2/3", 0.25], ["S", "12i", 0.0036, 0.335, 0.1275]], "relaxed_in": "r²SCAN", "starting_structure": "a guess, made by putting other elements into another crystal's structure, and relaxing or resizing it with learned potentials"}, "ground_state": {"method": "r²SCAN", "program": "dft", "energy_above_hull_meV_per_atom": 24, "magnetic_order": "antiferromagnetic"}, "notes_on_the_results": {"notes": ["By Löwdin's projections, Nb1's d orbitals hold 4.23 electrons, and dxy + dx²−y² − (dxz + dyz)/2 − dz² is +0.04, with z along the axis of Vzz; Nb2's d orbitals hold 4.19 electrons, and dxy + dx²−y² − (dxz + dyz)/2 − dz² is +0.04, with z along the axis of Vzz. These counts move charge from anions to cations, so they compare only between sites with like neighbours, and to about 0.03 electron. A positive imbalance makes Vzz more positive, but uneven p orbitals, which aren't counted, often outweigh it.", "At Mo and S, a coarser mesh of k-points may change the gradient by up to a quarter, or by 0.04 × 10²¹ V/m² where it is small.", "The gradients are those of the magnetic state, whose order, uneven filling of the orbitals or slight distortion can give a site a gradient or an asymmetry that the structure's symmetry forbids. Where it makes a site's atoms differ, the largest is given. Vzz runs from +2.06 to +2.35 at S. An NQR line leaves out the hyperfine field of that order, which would split it.", "The remaining notes are on the crystal's structure and ground state.", "The ground state's bands, in r²SCAN, touch or overlap only slightly, and that functional can close a real gap."]}, "run_times": {"this_property": ["r²SCAN single point with electric field gradients, 2 runs (40 atoms, spin-polarised): 2.9 min (72 k-points) and 5.0 min (144 k-points) on 16 vCPUs (AMD EPYC).", "r²SCAN single point (40 atoms, 120 k-points, spin-polarised): 5.2 min on 16 vCPUs (AMD EPYC).", "Together these used 3.5 vCPU-hours."]}}